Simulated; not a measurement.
{"material": "bilayer In₂S₅", "family": "van der Waals bilayers", "design": {"layer": "In2S5"}, "joint": "bilayer In₂S₅", "method": "Two layers in vacuum, at 0 K, with their atoms and lattice relaxed in r²SCAN+rVV10 (PAW, 500 eV, and 700 eV for the lattice). They are also pressed up to 1.2 Å closer and relaxed again, and the lower minimum is kept. Stiffnesses are those between the layers' centres of mass, with each plane of atoms free to move as a whole, and that for shear is the mean of two directions. The parted layers keep the joint's lattice. Where a crystal has two unlike gaps that alternate, only one is calculated. Band gaps are found on a k-mesh, where any spin–orbit shift is r²SCAN's, and any shift to HSE06 is interpolated from a mesh that may be coarser. Energies and forces have no spin–orbit coupling or dipole correction. No other stacking, magnetic order or charge-density wave is sought.", "check_against_measurements": {"summary": "Against the shear modes of few-layer graphene, hBN and 18 stacks of chalcogenides, measured by Raman scattering or pump and probe, the mean shear stiffness was 38% off in a change between two of them, and it met the check's bar only without Bi₂Te₃ (Zhao et al., 2014), which had been set aside beforehand. It was too low in every case, and by 26 to 62% in the tellurides, among them MnBi₂Te₄ (Bartram et al., 2022), the only magnet or ternary, and one crystal's softer direction was threefold off (Froehlicher et al., 2017). Against breathing modes the normal stiffness was too low in 17 of 20 crystals, and most of its error is from Bi₂Te₃ and MnBi₂Te₄, whose measurements others contradict. The gap was 0.15 Å wider on average than 26 bulk crystals' (Crystallography Open Database), or 0.08 Å without the four whose outermost atoms are pnictogens. The work of separation missed its bar, and at 0.19 J/m² off in a change did no better than predicting none.", "properties": {"shear stiffness": {"bar": "met", "least_change_taken_as_resolved": "40%"}, "normal stiffness": {"bar": "missed, with an error in a change of 76% on all 20 crystals, against a bar of 28%, and 104% for predicting no change", "least_change_taken_as_resolved": "80%"}, "gap between the layers": {"bar": "missed, with an error in a change of 0.33 Å, against a bar of 0.15, and 0.64 for predicting no change", "least_change_taken_as_resolved": "0.35 Å"}}, "failed": {"work of separation": "an error in a change of 0.19 J/m², against a bar of 0.10 and 0.19 for predicting no change"}}, "start": "The layers began as they lie in a library's structure of the crystal, which a learned potential had relaxed. The library doesn't list that structure as measured. Their gap began at 2.96 Å. Once relaxed, they were pressed 0.6 Å closer and relaxed again, which led to the same energy, within 0.002 J/m².", "spins": "The calculation has no spin polarisation.", "k_mesh": [14, 8], "values": {"normal_stiffness_GPa_per_nm": 83.4, "breathing_mode_per_cm": 44.6, "breathing_mode_share_of_rigid_motion": 0.87, "shear_stiffness_GPa_per_nm": 35.8, "shear_modes_per_cm": [22.0, 35.8], "gap_between_outermost_nuclei_angstrom": 2.554, "nearest_atoms": "S–In", "nearest_distance_angstrom": 3.1, "work_of_separation_J_per_m2": 0.369, "rigid_pull_angstrom_and_J_per_m2": [[-0.361, 0.1151], [-0.181, 0.023], [-0.001, 0.0], [0.179, 0.0146], [0.359, 0.0483], [0.539, 0.0901], [0.719, 0.1336], [0.899, 0.1753], [1.079, 0.2133]], "one_layer_as_it_lies_in_the_joint": {"method": "HSE06 plus r²SCAN's spin–orbit shift", "band_gap_eV": 2.62}, "bilayer": {"method": "HSE06 plus r²SCAN's spin–orbit shift", "band_gap_eV": 2.41}}, "structure_before_relaxing": {"lattice_angstrom": [[4.0768, 0.0, 0.0], [-2.0384, 7.7434, 0.0], [0.0, 0.0, 25.92]], "symbols": ["In", "S", "S", "In", "S", "S", "S", "In", "S", "In", "S", "S", "S", "S"], "positions_angstrom": [[0.073, 5.803, 10.91], [2.131, 7.265, 11.366], [0.102, 6.283, 8.366], [0.086, 0.001, 8.78], [0.354, 3.442, 11.481], [0.383, 2.378, 8.231], [1.558, 2.922, 9.87], [2.339, 1.94, 17.119], [2.368, 1.461, 14.574], [-1.725, 7.743, 14.989], [0.32, 0.478, 17.574], [2.62, 4.302, 17.689], [2.648, 5.365, 14.439], [-0.253, 4.821, 16.078]], "layer": [0, 0, 0, 0, 0, 0, 0, 1, 1, 1, 1, 1, 1, 1]}, "structure": {"lattice_angstrom": [[3.9818, -0.0506, 0.0], [-2.086, 7.4171, 0.0], [0.0, 0.0, 25.92]], "symbols": ["In", "S", "S", "In", "S", "S", "S", "In", "S", "In", "S", "S", "S", "S"], "positions_angstrom": [[-0.264, 5.42, 11.322], [1.773, 6.925, 11.67], [-0.23, 5.867, 8.749], [-0.14, -0.052, 9.115], [0.283, 3.084, 11.699], [0.246, 2.234, 8.407], [1.455, 2.712, 10.038], [2.374, 1.876, 16.856], [2.394, 1.552, 14.325], [-1.719, 7.519, 14.678], [0.384, 0.442, 17.274], [2.746, 4.194, 17.514], [2.756, 5.099, 14.253], [-0.022, 4.708, 15.905]], "layer": [0, 0, 0, 0, 0, 0, 0, 1, 1, 1, 1, 1, 1, 1]}, "run_times": ["r²SCAN+rVV10 relaxation of the lattice in the DFT code, 2 runs (14 atoms): 699 to 1,295 s each on 16 vCPUs (Intel Xeon).", "r²SCAN+rVV10 relaxation, 3 runs (7 to 14 atoms): 29 to 94 s each on 16 vCPUs (AMD EPYC).", "r²SCAN+rVV10 single points, 7 runs (14 atoms): 93 to 855 s each on 16 vCPUs (AMD EPYC, Intel Xeon).", "r²SCAN+rVV10 band edges, 4 runs (7 to 14 atoms): 11 to 65 s each on 16 vCPUs (AMD EPYC, Intel Xeon).", "r²SCAN spin–orbit band edges (7 atoms): 65 s on 16 vCPUs (AMD EPYC).", "HSE06 band edges, 2 runs (7 to 14 atoms): 135 to 369 s each on 16 vCPUs (AMD EPYC).", "r²SCAN spin–orbit band edges (14 atoms): 99 s on 60 vCPUs (AMD EPYC)."]}